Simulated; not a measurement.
{"formula": "CdSbI", "space_group": "P2_1/m", "property": "spin–orbit splittings at the band edges", "method": {"name": "r²SCAN with spin–orbit coupling", "program": "dft", "known_error": "In our tests on 11 semiconductors with no atom heavier than tellurium, r²SCAN's split-off energies were typically 5% under the measured ones (in Carrier and Wei, arXiv:cond-mat/0403409), while its gaps are usually too narrow, and its spin splittings have had only one test against measurement (Sakano et al., arXiv:1205.3005)."}, "notes": ["The bands, and so the gap, were made self-consistent with spin–orbit coupling, with no atom moved.", "The crystal has an inversion, which with time reversal keeps every level twofold, so no band's spins are split.", "Coordinates of k are in the reciprocal axes of the conventional cell."], "caution": "The crystal's structure or ground state is in some doubt; see the notes after the results.", "values": {"r²SCAN_gap_without_the_coupling_eV": 0.63, "r²SCAN_gap_with_the_coupling_eV": 0.56, "valence_top_at": "zone-boundary point k = (0, 0, 0.5)", "conduction_bottom_at": "zone-boundary point k = (0, 0, 0.5)", "valence_spin_splitting_meV": 0, "valence_spin_splitting_coefficient_α_eV_Å": 0, "conduction_spin_splitting_meV": 0, "conduction_spin_splitting_coefficient_α_eV_Å": 0}, "structure": {"cell": {"a": 4.903, "b": 4.283, "c": 10.977, "beta": 100.02}, "sites": [["Cd", "2e", 0.0394, 0.25, 0.2127], ["Sb", "2e", 0.4992, 0.25, 0.0851], ["I", "2e", 0.7889, 0.25, 0.6229]], "relaxed_in": "r²SCAN+rVV10", "starting_structure": "a calculated one from the Alexandria database"}, "ground_state": {"method": "r²SCAN+rVV10", "program": "dft", "energy_above_hull_meV_per_atom": 40, "magnetic_order": "none"}, "notes_on_the_results": {"notes": ["Without the coupling, neither edge is a threefold level that lies clear of the other bands, so no split-off energy is given.", "The remaining notes are on the crystal's structure and ground state.", "At its size, the gap in r²SCAN+rVV10 is typically 20 to 40% too narrow, by our tests, and can be under half the real one."]}, "run_times": {"this_property": ["r²SCAN single point, 2 runs (6 atoms): 5 s (48 k-points) and 10 s (180 k-points) on 4 vCPUs (Intel Xeon).", "r²SCAN single point with band energies (6 atoms, 96 k-points, bands at 182 k-points): 5 s on 16 vCPUs (AMD EPYC).", "r²SCAN single point with band energies (6 atoms, 96 k-points, bands at 11 k-points): 7 s on 4 vCPUs (Intel Xeon).", "r²SCAN+SOC single point with band energies (6 atoms, 64 k-points, with a search for the band edges over many further k-points): 10 s on 16 vCPUs (AMD EPYC).", "Together these used 5.5 vCPU-minutes."]}}